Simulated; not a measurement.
{"formula": "Mn4NiPt5", "space_group": "Pmmm", "property": "Bader charges", "method": {"name": "r²SCAN, with Bader's analysis of the density", "program": "our DFT code", "known_error": "In our tests on over 100 crystals, our DFT code's and VASP's mean charges of an element differed by 0.01 e in the median, and by about 0.3 e at most, in perchlorates, where our DFT code's match a calculation with all the electrons."}, "notes": ["Sites are numbered by element in the order of the structure's list, and are given only where an element's atoms differ by 0.05 e or more.", "A Bader charge is not an oxidation state: in a salt it's usually smaller, and in an alloy it also counts how the atoms share the space.", "Our own script averages the atoms' charges, and gives any maximum of the density on a bond between two like atoms of a non-metal or metalloid to those atoms.", "Electrons between the atoms, as in an electride, count as an atom's unless the density has a maximum there.", "The values leave out spin–orbit coupling.", "The remaining notes are on the crystal's structure and ground state.", "r²SCAN can give a metal moments that are too large, or that the real one lacks, and can choose the wrong order.", "r²SCAN's large moments on Mn made several metals' volumes over 5% too large in our tests."], "values": {"mean_charges_e": {"Mn": 0.97, "Ni": 0.37, "Pt": -0.85}, "charges_of_unlike_sites_e": {"Pt1": -0.95, "Pt2": -0.71, "Pt3": -0.93}, "mean_basin_volumes_Å3": {"Mn": 10.1, "Ni": 10.5, "Pt": 18.5}}, "structure": {"cell": {"a": 2.807, "b": 3.653, "c": 14.01}, "sites": [["Mn", "2q", 0, 0, 0.193], ["Mn", "2q", 0, 0, 0.3981], ["Ni", "1a", 0, 0, 0], ["Pt", "1h", 0.5, 0.5, 0.5], ["Pt", "2t", 0.5, 0.5, 0.0967], ["Pt", "2t", 0.5, 0.5, 0.2979]], "relaxed_in": "r²SCAN", "starting_structure": "a calculated one from the Alexandria database"}, "ground_state": {"method": "r²SCAN", "program": "our DFT code", "energy_above_hull_meV_per_atom": 13, "magnetic_order": "antiferromagnetic"}, "run_times": {"this_property": ["Our DFT code, r²SCAN single point with Bader charges (20 atoms, 308 k-points, spin-polarised): 2.8 min on 16 vCPUs (Intel Xeon)."]}}